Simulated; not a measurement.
{"material": "amorphous Hf₅₃Sr₃₀Sc₁₇ oxide", "nominal_atomic_percent": {"Hf": 20.27, "O": 61.76, "Sc": 6.5, "Sr": 11.47}, "how_its_cells_were_made": "The learned potential PET-MAD-S 1.6 cooled 6 melts of about 99 atoms (starting temperature 4200 to 4400 K) at 93 to 97 K/ps, with its pressure corrected to DFT's, to 45% of their starting temperature, and then to 300 K in a few ps. VASP, in r²SCAN+rVV10 without spin, then relaxed each glass's atoms and volume at 0 K. Springs kept the hot anions from pairing. So fast a quench leaves more disorder than a real glass has, and the composition may really crystallise or unmix.", "cell": "Number 1 of 6. One cell's values scatter about the glass's.", "atoms_in_the_cell": {"Hf": 20, "O": 60, "Sc": 6, "Sr": 11}, "structure": {"method": "A learned potential's quench, last relaxed in r²SCAN+rVV10 by our DFT code.", "cubic_cell_side_angstrom": 11.099, "positions_angstrom": {"Hf": [[6.37, 9.77, 10.5], [11.01, 7.83, 8.23], [3.74, 3.87, 4.86], [5.24, 7.11, 8.96], [9.75, 4.3, 1.48], [2.92, 6.14, 6.95], [0.87, 7.65, 0.95], [3.21, 2.44, 7.87], [2.26, 0.98, 5.22], [0.38, 2.16, 9.67], [1.66, 5.32, 2.92], [3.77, 10.33, 2.09], [9.02, 2.91, 7.71], [7.64, 9.51, 6.82], [7.18, 4.77, 3.29], [9.42, 10.02, 2.15], [4.25, 9.96, 7.4], [6.46, 9.67, 3.04], [6.48, 4.14, 10.06], [4.41, 5.15, 1.22]], "O": [[9.95, 1.25, 8.62], [1.09, 7.75, 9.95], [10.81, 3.72, 8.42], [7.33, 5.74, 5.0], [0.83, 7.12, 2.98], [4.01, 2.05, 5.95], [8.62, 4.82, 7.12], [2.89, 10.33, 6.07], [5.3, 5.85, 10.67], [7.98, 10.41, 0.53], [5.71, 5.87, 2.48], [5.2, 3.36, 0.51], [0.24, 9.78, 8.13], [7.68, 2.61, 9.36], [5.02, 2.84, 8.87], [2.52, 0.15, 3.41], [4.61, 9.07, 9.3], [7.98, 8.51, 2.44], [3.77, 0.48, 8.57], [10.21, 0.75, 2.44], [5.79, 3.6, 4.43], [10.4, 8.86, 0.81], [2.44, 5.64, 4.78], [9.01, 10.81, 6.2], [0.54, 0.5, 10.67], [8.28, 3.22, 2.62], [7.48, 10.43, 8.74], [2.38, 2.77, 9.77], [10.91, 3.16, 0.18], [7.02, 9.02, 4.95], [6.46, 5.37, 8.42], [4.53, 9.06, 3.57], [5.9, 10.82, 6.78], [9.84, 2.2, 5.98], [2.5, 5.93, 1.07], [6.91, 7.87, 9.97], [2.53, 4.1, 6.98], [1.97, 2.84, 4.51], [0.92, 6.58, 7.09], [6.53, 7.78, 7.39], [7.1, 2.5, 6.85], [4.68, 5.24, 6.16], [5.41, 9.4, 1.11], [5.83, 0.69, 10.4], [10.26, 9.47, 3.82], [9.22, 8.05, 6.98], [5.43, 0.38, 2.72], [9.63, 6.94, 9.32], [8.01, 4.59, 0.15], [3.21, 0.6, 0.67], [0.14, 4.08, 2.9], [1.47, 1.52, 7.32], [2.27, 9.07, 1.37], [10.81, 5.91, 0.73], [3.45, 4.18, 2.79], [7.92, 0.03, 3.4], [8.8, 5.77, 2.62], [0.44, 0.23, 5.15], [3.89, 7.92, 6.91], [3.42, 6.09, 8.83]], "Sc": [[8.17, 6.6, 8.04], [4.19, 1.8, 10.61], [6.41, 1.23, 8.46], [9.67, 0.65, 4.44], [6.6, 4.45, 6.42], [10.84, 0.32, 7.04]], "Sr": [[8.46, 7.06, 0.51], [9.12, 7.45, 4.37], [9.69, 10.37, 9.96], [1.53, 9.07, 4.27], [1.19, 5.21, 9.89], [7.19, 1.51, 1.33], [2.24, 10.03, 10.1], [1.18, 1.7, 1.87], [5.35, 7.29, 4.97], [0.32, 4.08, 5.94], [6.23, 1.28, 4.91]]}}, "density": {"method": "The volume that VASP's r²SCAN+rVV10 gave after the learned potential's quench.", "known_error": "It was 4% from the measured density (root mean square) in 45 oxide glasses and dense films.", "g_per_cm3": 7.0}, "thermal_conductivity": {"method": "Calculated by the harmonic theory of Allen and Feldman, in r²SCAN+rVV10 without spin, by our plane-wave PAW DFT code. That relaxed the cell's atoms again at its volume, to 0.003 eV/Å, and found its force constants by perturbation theory, at 500 eV and Γ. They were interpolated to 4×4×4 wavevectors, with the long-ranged forces of the Born charges. A mode's diffusivity sums its couplings to the others by the heat flux, and we gave that sum's delta function a Gaussian's standard deviation of 1.1 meV, which is four spacings of the lower half of the modes. The modes have Bose–Einstein statistics, and the structure is frozen at every temperature. Anharmonicity, the long free paths of sound waves, any electrons' heat and a film's interfaces are left out.", "known_error": "It usually reads low, and it failed its check on films. For about 55 bulk oxide glasses at room temperature, it gave a median 0.8 of the measured value, and 0.65 to 1.1 for eight in ten. About a quarter of those were measured as diffusivities, which we multiplied by our own heat capacities. For 19 oxide and nitride films the median was 0.8 too, but that range was 0.5 to 1.6, and it predicted the changes between one laboratory's films no better than assuming none. In–Zn and In–Ga–Zn oxides read 0.45 to 0.75, and no oxide of Hf or Zr could be checked. Other temperatures are nearly unchecked, and the cold values can be much lower still, as Si₃N₄'s was at 100 K.", "at_300_k_w_per_m_k": 0.712, "along_x_y_and_z_at_300_k_w_per_m_k": [0.742, 0.683, 0.711], "by_temperature_w_per_m_k": {"100 K": 0.372, "150 K": 0.503, "200 K": 0.598, "250 K": 0.665, "300 K": 0.712, "400 K": 0.769, "500 K": 0.8, "600 K": 0.819}}, "dielectric_response": {"method": "Perturbation theory in r²SCAN+rVV10 by our DFT code, on a shifted 2×2×2 mesh, with the ions' part from the harmonic modes at Γ. One soft mode can dominate that part in a cell.", "known_error": "These weren't themselves checked against measurements. In 356 oxide cells both constants were a median 2% above those of a method in VASP, whose static constant erred by about 25% against measured oxides. That one was 1.6 to 1.8 times too high for five of nine films with much La or Zr, and only 0.4 to 0.6 of the four highest measured constants, those of Nb₂O₅, SrTa₂O₆, LaLuO₃ and a bismuth borate.", "electronic_dielectric_constant": 3.89, "static_dielectric_constant": 17.2, "mean_born_charges_e": {"Hf": 4.78, "O": -2.43, "Sc": 3.67, "Sr": 2.55}}, "run_times": ["r²SCAN+rVV10 relaxation, perturbation theory with a field and Allen–Feldman sums in our DFT code (97 atoms): 690 s on 16 vCPUs (AMD EPYC)."]}